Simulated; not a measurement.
{"fragment": "RuCl2(CO)3", "formula": "RuC3O3Cl2", "covered_by": "Zn*, 25 in the cell, or 15.7 a nm²", "face": "Ru(0001)", "about": "Part of a network of reactions for the thermal atomic layer deposition of Ru on itself. The slab was cut from the crystal at rev-vdW-DF2's lattice (a = 2.711, c = 4.276 Å), and is 6.4 Å thick, with its lowest 50% of atoms held. In rev-vdW-DF2's tests of this slab with Cl, CO and an adatom, a finer k-mesh than the energies' moved an energy of adsorption by up to 0.01 eV (0.5%), a wider cell (where the site was the same) by 0.01 eV (0.6%), and more held layers by 0.07 eV (3.3%), where the percentages are of those energies' mean size.", "method": "Plane-wave PAW DFT in our DFT code. rev-vdW-DF2 made the structures and vibrations, from starts that learned potentials proposed, and r²SCAN+rVV10, optB88-vdW and RPBE are single points on those structures. optB88-vdW is close kin to rev-vdW-DF2, so their agreement shows little. RPBE has no dispersion, so it binds large fragments too weakly, to the slab and to each other. A star marks what is adsorbed. Energies are electronic, with no zero-point energy unless they say so. PET-MAD ran with D3 dispersion. The slab is Ru100, with its lowest 50 atoms held, in a cell of 1.59 nm² by 27.5 Å, with a dipole correction. Its k-mesh is 2×2 shifted for structures and 3×3 shifted for energies, which are extrapolated from a Gaussian smearing of 0.2 eV. Each energy had a search for lower electronic states. rev-vdW-DF2's also tested for a magnet, and the other methods have spin only where it found one. In a bond or a structure the slab's atoms are marked (s) and the layer's (l), and z is from the slab's highest atom under the layer alone. Atoms count as bonded within 1.22 times the sum of their covalent radii plus 0.1 Å, and hollows of different stacking aren't told apart. Wavenumbers are with the slab held still, so by the reduced mass the stretch of a bond to one of its atoms is too low, by up to about half where that atom is much the lighter. The layer is held still too, so the stretch of a heavy atom's bond to one of its light atoms can be several times too low. The layer serves as the surface. Its atoms stay near their places in the lowest arrangement found in which all touch the slab, and none of the slab's moves by over about 1.8 Å. Each energy is taken against that layer alone. Whatever the equation names is added to the whole layer. Whether such a layer would form, or last at a process's temperature, isn't tested here.", "the_layer_alone_in_rev-vdW-DF2": {"copies_by_their_bonds": {"Zn to 3 Ru": 25}, "contacts_of_bonding_length_between_copies": {"Zn–Zn": 75}}, "known_errors": ["Against 9 binding energies of H, O and small molecules on Ru, Rh and Ir, derived from measurements, the mean absolute error was 0.33 eV (29% of the mean size) in rev-vdW-DF2, 0.49 (43%) in r²SCAN+rVV10, 0.33 (29%) in optB88-vdW and 0.29 (25%) in RPBE. In rev-vdW-DF2, all of them were too strong. RPBE's error is mostly that of NH₃ and two alkanes, which it binds too weakly or not at all. In rev-vdW-DF2, 7 differences between them of over 0.2 eV (0.61 on average) were 25% off, and 100% had the right sign. So rev-vdW-DF2 missed our pass mark (0.2 eV and 25%, with differences under 50% off and 85% right in sign). Trends between faces are barely tested. No measured case had a halogen, a precursor or a large ligand, or was on Mo or a compound.", "In all 26 whole reactions that were checked against tabulated enthalpies (of metal halides, carbonyls and RuO₄), all four methods put the way from the gaseous precursor to the film too far uphill, by a mean 1.6 to 1.9 eV a molecule (47% to 57% of the mean size). Their spread doesn't show this error, and how it's shared among the steps is unknown.", "That check is of clean faces. Among spectators only two values were checked, water's binding among O on Ru and CO's barrier to burning among O on Rh (with 0.44 of a layer, against the measured 0.5), and the mean absolute error was 0.18 eV (20% of the mean size) in rev-vdW-DF2, 0.33 (37%) in r²SCAN+rVV10, 0.18 (21%) in optB88-vdW and 0.27 (30%) in RPBE. These are too few for a pass.", "A lower arrangement may exist. A fragment that is no step's reactant has seldom had such a start.", "Of 161 random states and tops on covered faces, a search twice as long from another seed found one lower by over 0.1 eV for 29 (18%), by 1.12 eV at most, and only a higher one for 25. It found one for 1 of the 2 that had none.", "In 14 random cases with no spin in the narrower cells, VASP's r²SCAN+rVV10 gave the saddles' heights over their two ends within 0.008 eV of this program's on average (1.0% of their mean size), and 0.04 eV at worst."], "search": "The learned potential PET-MAD relaxed 112 starts, and then 96 changes to the lowest. The starts brought the free molecule down onto the layer, and as that could bond its centre to the surface, 72 more were docked. Another learned potential relaxed the lowest again, with more starts. DFT relaxed 4 of the proposed structures.", "reaction": "RuCl2(CO)3(g) → RuCl2(CO)3*", "its_energy_eV": {"covered": {"rev-vdW-DF2": -2.2, "r²SCAN+rVV10": -2.68, "optB88-vdW": -2.33, "RPBE": -0.77, "range": "1.91 eV, 96% of their mean size (0.48 eV without RPBE)", "signs": "agree"}, "clean": {"rev-vdW-DF2": -4.84, "r²SCAN+rVV10": -5.38, "optB88-vdW": -4.75, "RPBE": -2.7}}, "rise_from_the_clean_face_eV": {"rev-vdW-DF2": 2.63, "r²SCAN+rVV10": 2.7, "optB88-vdW": 2.41, "RPBE": 1.93, "range": "0.77 eV, 32% of their mean size (0.29 eV without RPBE)", "signs": "agree"}, "in_rev-vdW-DF2": {"bonded": "Ru to 1 Zn; Cl to 1 Zn (×2)", "bonded_on_the_clean_face": "Ru to 3 Ru; C to 1 Ru (×2); Cl to 2 Ru (×2)", "bonds_to_the_slab_Å": {"Ru1–Zn(l)": [2.75], "Cl8–Zn(l)": [2.39], "Cl9–Zn(l)": [2.39]}, "own_bonds_Å": {"Ru1–C2": 1.95, "C2–O3": 1.15, "Ru1–C4": 1.87, "C4–O5": 1.16, "Ru1–C6": 1.87, "C6–O7": 1.16, "Ru1–Cl8": 2.49, "Ru1–Cl9": 2.49}, "bader_charge_e": -0.77, "bader_charges_e": {"Ru1": 0.78, "C2": 1.0, "O3": -1.09, "C4": 0.94, "O5": -1.11, "C6": 0.94, "O7": -1.11, "Cl8": -0.55, "Cl9": -0.55}, "work_function_eV": {"the_layer_alone": 4.74, "with_it": 4.85}, "wavenumbers_cm-1": "17 28 28 53 56 79 89 90 92 116 124 183 185 231 254 382 383 387 426 457 498 500 548 598 1964 1989 2047", "structure_Å": "Ru1 0.00 0.00 4.99; C2 -0.44 0.25 6.88; O3 -0.57 0.32 8.02; C4 1.79 0.50 5.20; O5 2.88 0.79 5.45; C6 0.47 -1.80 5.20; O7 0.77 -2.89 5.45; Cl8 -2.38 -0.60 4.55; Cl9 -0.68 2.36 4.55; Zn(l) 0.50 -0.29 2.30; Zn(l) -2.31 -0.27 2.18; Zn(l) -0.93 2.13 2.18"}, "notes": ["Some of the clean face's values are from a cell of another width."], "doubts": ["Some of these results are doubtful; see the notes after them."], "notes_on_the_results": {"doubts": ["On PET-MAD 22 of 112 starts of RuCl2(CO)3* broke up, so it may split as it lands. Its state is only the lowest that stayed whole.", "In rev-vdW-DF2 1 of 5 starts of RuCl2(CO)3* on the clean face didn't stay as they were. The lowest of those became RuCl(CO)3* + Cl*, 0.22 eV below the given state, which may be short-lived.", "On PET-MAD 61 of 112 starts of RuCl2(CO)3* on the clean face broke up, so it may split as it lands. Its state is only the lowest that stayed whole."]}, "run_times": ["a search for a fragment's layers with the learned potential PET-MAD (129 atoms): 1,921 s on 16 vCPUs (Intel Xeon).", "anneals by molecular dynamics, and relaxations with a learned potential, and not DFT (125 atoms): 133 s on one shared H100.", "relaxations with a learned potential, and not DFT, 2 runs (125 to 134 atoms): 1 to 28 s each on one shared H100.", "rev-vdW-DF2 relaxation of a slab in our DFT code, 6 runs (125 to 134 atoms): 103 to 914 s each on 16 vCPUs (AMD EPYC, Intel Xeon).", "rev-vdW-DF2 single point on a slab in our DFT code, with a search for lower electronic states, 2 runs (125 atoms): 92 to 946 s each on 16 vCPUs (AMD EPYC, Intel Xeon).", "a search for a fragment's poses with the learned potential PET-MAD (134 atoms): 1,984 s on 16 vCPUs (Intel Xeon).", "a run of our DFT code that needed more memory, 3 runs (125 to 134 atoms): 272 to 443 s each on 16 vCPUs (AMD EPYC).", "rev-vdW-DF2 single point on a slab in our DFT code, with a search for lower electronic states, 3 runs (125 to 134 atoms): 474 to 758 s each on 32 vCPUs (AMD EPYC, Intel Xeon).", "r²SCAN+rVV10 single point on a slab in our DFT code, with a search for lower electronic states, 2 runs (125 to 134 atoms): 393 to 454 s each on 16 vCPUs (AMD EPYC).", "optB88-vdW single point on a slab in our DFT code, with a search for lower electronic states, 2 runs (125 to 134 atoms): 165 to 202 s each on 16 vCPUs (AMD EPYC).", "RPBE single point on a slab in our DFT code, with a search for lower electronic states, 2 runs (125 to 134 atoms): 119 to 144 s each on 16 vCPUs (AMD EPYC).", "rev-vdW-DF2 force constants of an adsorbate by finite differences in our DFT code, 2 runs (134 atoms): 1,417 to 3,346 s each on 16 vCPUs (Intel Xeon)."]}